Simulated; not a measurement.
{"formula": "Cr2RuRh", "space_group": "Pmmn", "property": "plasma frequency and Fermi velocity", "method": {"name": "r²SCAN", "program": "The DFT code and BoltzTraP2 26.3.1", "known_error": "In our tests on 28 metals, its plasma frequencies missed the measured ones by 13% in the median and were mostly too high, most of all in the magnets Fe and FeSn, at 1.7 and 2.6 times the measured."}, "notes": ["BoltzTraP2 interpolated the bands from 5450 irreducible k-points. The sums over the Fermi surface are at 300 K, without spin–orbit coupling, averaged over magnetic domains. The plasma frequency is Drude's, unscreened. All electrons are taken to have one mean free path λ, which isn't calculated. Correlations that make electrons heavier are left out.", "These are the figures of the magnetic order that is given, and can change much with that order.", "The remaining notes are on the crystal's structure and ground state.", "r²SCAN puts the magnetic metals Cr, Fe and Co too low in energy beside many of their compounds, so one that has been made can seem unstable, most of all where that element is among its competing phases.", "r²SCAN can give a metal moments that are too large, or that the real one lacks, and can choose the wrong order.", "r²SCAN's large moments on Cr made several metals' volumes over 5% too large in our tests."], "caution": "The crystal's structure or ground state is in some doubt; see the notes after the results.", "structure": {"origin_choice": 2, "cell": {"a": 4.278, "b": 5.498, "c": 4.54}, "sites": [["Cr", "4e", 0.25, 0.501, 0.1805], ["Ru", "2a", 0.25, 0.25, 0.692], ["Rh", "2b", 0.25, 0.75, 0.6845]], "relaxed_in": "r²SCAN", "starting_structure": "a calculated one from the Alexandria database"}, "values": {"plasma_frequency_eV": 3.58, "rms_fermi_velocity_1e5_m_per_s": 3.09, "resistivity_times_mean_free_path_1e-16_ohm_m2": 13.3, "lowest_plasma_frequency_eV": 3.05, "highest_plasma_frequency_eV": 3.93, "resistivity_times_mean_free_path_along_best_axis_1e-16_ohm_m2": 10.8, "resistivity_times_mean_free_path_along_worst_axis_1e-16_ohm_m2": 17.8}, "ground_state": {"method": "r²SCAN", "program": "dft", "energy_above_hull_meV_per_atom": 55, "magnetic_order": "antiferromagnetic"}, "notes_on_the_results": {"notes": ["The plasma frequency is 3.93 eV along b, 3.70 along c and 3.05 along a, with a root mean square of 3.58. On their own k-mesh, these sums have 0.69 states per eV and atom at the Fermi level.", "The resistivity times λ is 10.8 × 10⁻¹⁶ Ω m² along b, 13.0 along c and 17.8 along a, with a harmonic mean of 13.3.", "The remaining notes are on the crystal's structure and ground state.", "In its magnetic order, a distortion strains the crystal by up to 0.3% and shifts atoms by up to 0.04 Å, which is averaged out in the structure that is given."]}, "run_times": {"this_property": ["r²SCAN single point with band energies, 31 runs (16 atoms, 448 k-points, spin-polarised): from 39 s to 95 s (both of those: bands at 320 k-points) on 16 vCPUs (AMD EPYC), summing to 35 min.", "BoltzTraP2, band interpolation and Boltzmann transport, 4 runs (16 atoms, 28 bands): from 6 s (109 irreducible k-points) to 24 s (1,921 irreducible k-points) on 4 vCPUs (Intel Xeon), summing to 45 s.", "BoltzTraP2, band interpolation and Boltzmann transport (16 atoms, 28 bands, 5,450 irreducible k-points): 1.8 min on 32 vCPUs (AMD EPYC).", "Together these used 10 vCPU-hours."]}}